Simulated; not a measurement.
{"step": "SiH2I2* → SiHI2* + H*", "covered_by": "CO*, 10 in the cell, or 8.6 a nm²", "face": "NiSi(111)", "about": "Part of a network of reactions for the thermal atomic layer deposition of NiSi on itself. The slab was cut from the crystal at rev-vdW-DF2's lattice (a = 5.156, b = 3.364, c = 5.600 Å), and is 8.2 Å thick, with its lowest 57% of atoms held and Ni and Si outermost. In rev-vdW-DF2 it had the lowest surface energy, by only 1 to 3%, of 39 endings of 9 low-index faces that aren't polar, each in its smallest cell, at chemical potentials midway between those of the film's equilibria with its two neighbouring solids. In rev-vdW-DF2's tests of this slab with Cl, CO and an adatom, a finer k-mesh than the energies' moved an energy of adsorption by up to 0.01 eV (0.8%), a wider cell (where the site was the same) by 0.009 eV (0.7%), and more held layers by 0.03 eV (2.3%), where the percentages are of those energies' mean size.", "method": "Plane-wave PAW DFT in our DFT code. rev-vdW-DF2 made the structures and vibrations, from starts that learned potentials proposed, and r²SCAN+rVV10, optB88-vdW and RPBE are single points on those structures. optB88-vdW is close kin to rev-vdW-DF2, so their agreement shows little. RPBE has no dispersion, so it binds large fragments too weakly, to the slab and to each other. A star marks what is adsorbed. Energies are electronic, with no zero-point energy unless they say so. PET-MAD ran with D3 dispersion. The slab is Ni42Si48, with its lowest 51 atoms held, in a cell of 1.16 nm² by 27.5 Å, with a dipole correction. Its k-mesh is 2×2 shifted for structures and 3×3 shifted for energies, which are extrapolated from a Gaussian smearing of 0.2 eV. Each energy had a search for lower electronic states. rev-vdW-DF2's also tested for a magnet, and the other methods have spin only where it found one. In a bond or a structure the slab's atoms are marked (s) and the layer's (l), and z is from the slab's highest atom under the layer alone. Atoms count as bonded within 1.22 times the sum of their covalent radii plus 0.1 Å, and hollows of different stacking aren't told apart. Wavenumbers are with the slab held still, so by the reduced mass the stretch of a bond to one of its atoms is too low, by up to about half where that atom is much the lighter. The layer is held still too, so the stretch of a heavy atom's bond to one of its light atoms can be several times too low. The layer's copies are spectators, and whatever the equation names is added to them. Every structure has that same count, which stay whole on the slab but are arranged anew, and its energy is taken against the layer alone, as its own search arranged it, which needn't be the lowest way. What is added can squeeze the spectators into the rest of a small cell, which can cost more than on a wide face at this coverage. Only a metal atom that is added, bare or in a complex, may bond to spectators, and not if one of its ligands is their like. Any other bond to one counts as another species, and so as another step. Whether such a layer would form, or last at a process's temperature, isn't tested here. Each reactant and product is at its lowest found, in a cell of its own with the whole layer. But SiH2I2* was sought by landing the free molecule, so a lower form may lie behind a barrier. A path may pass through such a form, and the values still count from the given one.", "the_layer_alone_in_rev-vdW-DF2": {"copies_by_their_bonds": {"C to 1 Ni": 6, "C to 2 Si": 2, "C to 1 Ni and 3 Si; O to 1 Si": 2}, "it_rebuilds_the_face": "It moves atoms of the slab by up to about 0.8 Å."}, "search": "The learned potential PET-MAD began 18 scans and 40 guesses with the bonds half made, tried tops in 112 further arrangements of the spectators, and refined the lowest. DFT tried 2 of its lowest paths, and a lower one may exist. Moves between sites, of the spectators too, are taken to be faster than the step.", "known_errors": ["Against 15 barriers of small molecules on Ru, Rh, Ir and NiAl, derived from measurements (three are those of functionals that match molecular beams, one of them RPBE), the mean absolute error was 0.41 eV (46% of the mean size) in rev-vdW-DF2, 0.50 (55%) in r²SCAN+rVV10, 0.35 (39%) in optB88-vdW and 0.16 (18%) in RPBE. On average rev-vdW-DF2 put the 7 from the gas 0.56 eV (77%) too low, the 5 splittings on the surface 0.29 eV (31%) too low and the 3 recombinations 0.28 eV (22%) too high. In rev-vdW-DF2, 29 differences between them of over 0.2 eV (0.87 on average) were 58% off, and 86% had the right sign. So rev-vdW-DF2 missed our pass mark (0.2 eV and 25%, with differences under 50% off and 85% right in sign). RPBE met it. Trends between faces are barely tested. No measured case had a halogen, a precursor or a large ligand, or was on Mo or a silicide.", "That check is of clean faces. Among spectators only two values were checked, water's binding among O on Ru and CO's barrier to burning among O on Rh (with 0.44 of a layer, against the measured 0.5), and the mean absolute error was 0.18 eV (20% of the mean size) in rev-vdW-DF2, 0.33 (37%) in r²SCAN+rVV10, 0.18 (21%) in optB88-vdW and 0.27 (30%) in RPBE. These are too few for a pass.", "A lower arrangement may exist. A fragment that is no step's reactant has seldom had such a start.", "Of 161 random states and tops on covered faces, a search twice as long from another seed found one lower by over 0.1 eV for 29 (18%), by 1.12 eV at most, and only a higher one for 25. It found one for 1 of the 2 that had none.", "In 14 random cases with no spin in the narrower cells, VASP's r²SCAN+rVV10 gave the saddles' heights over their two ends within 0.008 eV of this program's on average (1.0% of their mean size), and 0.04 eV at worst."], "outcome": "The top is a saddle that was converged on DFT's forces, with a negative curvature along its mode. DFT relaxations from its two sides gave the structures before and after it. Those could stop at 0.05 eV/Å, so either may be a shelf and no true minimum.", "top_above_the_reactants_eV": {"covered": {"rev-vdW-DF2": 1.89, "r²SCAN+rVV10": 1.99, "optB88-vdW": 2.04, "RPBE": 2.88, "range": "0.99 eV, 45% of their mean size (0.15 eV without RPBE)"}}, "top_above_the_free_molecule_eV": {"covered": {"rev-vdW-DF2": 1.45, "optB88-vdW": 1.42, "RPBE": 3.25, "signs": "agree"}}, "top_above_the_products_eV": {"covered": {"r²SCAN+rVV10": 1.43, "optB88-vdW": 1.64, "RPBE": 1.85}}, "reaction_energy_eV": {"covered": {"r²SCAN+rVV10": 0.56, "optB88-vdW": 0.4, "RPBE": 1.03, "signs": "agree"}, "clean": {"rev-vdW-DF2": -1.38, "r²SCAN+rVV10": -1.54, "optB88-vdW": -1.3, "RPBE": -1.2}}, "rates": {"about": "By transition-state theory, at kT/h over the highest in free energy of the top and the two sides, with no tunnelling, diffusion or count of equivalent paths. Where two fragments meet, a constant is per site, and is to be multiplied by both coverages. The adsorbate's atoms vibrate harmonically on a rigid slab, with imaginary modes and those under 50 cm⁻¹ raised to that, which understates the entropy of what is loosely bound. They leave out the layer's own vibrations and the entropy of its arrangements.", "°C": [200, 300, 400], "forward": {"rev-vdW-DF2_zero_point_change_to_the_top_eV": -0.07, "rev-vdW-DF2_prefactor_over_the_top_at_300_°C_per_s": "1.7e+12", "log10_rate_constant_per_s": {"rev-vdW-DF2": [-7.2, -3.7, -1.3], "r²SCAN+rVV10": [-8.3, -4.7, -2.1], "optB88-vdW": [-8.8, -5.1, -2.5], "RPBE": [-17.8, -12.5, -8.8], "range": [10.6, 8.8, 7.5], "range_without_RPBE": [1.6, 1.4, 1.2]}}, "backward": {"rev-vdW-DF2_zero_point_change_to_the_top_eV": -0.07, "rev-vdW-DF2_prefactor_over_the_top_at_300_°C_per_s": "8.7e+12", "log10_rate_constant_per_s": {"rev-vdW-DF2": [-2.5, 0.3, 2.2], "r²SCAN+rVV10": [-1.6, 1.0, 2.8], "optB88-vdW": [-3.8, -0.9, 1.2], "RPBE": [-6.1, -2.8, -0.4], "range": [4.5, 3.8, 3.2], "range_without_RPBE": [2.2, 1.9, 1.6]}}, "from_the_gas": {"about": "Of an ideal gas that is trapped at every collision, and then either leaves or takes this step, on 15 sites a nm². It assumes a free way to where the path begins, which may be a ready hole in the layer, so the real chance may be orders of magnitude lower.", "collisions_per_site_and_s_at_10_Pa": [4800.0, 4400.0, 4000.0], "log10_chance_per_collision_if_the_way_in_is_free": {"rev-vdW-DF2": [-19.9, -17.1, -15.1], "r²SCAN+rVV10": [-20.6, -17.7, -15.6], "optB88-vdW": [-19.6, -16.8, -14.9], "RPBE": [-39.1, -32.9, -28.6], "range": [19.5, 16.1, 13.7], "range_without_RPBE": [1.0, 0.9, 0.7]}}}, "in_rev-vdW-DF2": {"apart": {"SiH2I2*": "it lies clear of the slab", "H*": "H to 1 Si", "SiHI2*": "Si to 1 Si"}, "along_the_path": {"before": {"eV_against_the_top_on_the_structures_mesh": -0.28, "parting_Si2–H4_Å": 1.55, "bonded": "no bond to the slab"}, "top": {"eV_against_the_top_on_the_structures_mesh": 0.0, "parting_Si2–H4_Å": 1.98, "bonded": "Si to 1 Ni; H to 1 Ni"}, "after": {"eV_against_the_top_on_the_structures_mesh": -0.05, "parting_Si2–H4_Å": 2.47, "bonded": "Si to 1 Ni; H to 1 Ni and 1 Si"}}, "at_the_top": {"bonds_to_the_slab_Å": {"Si2–Ni(s)": [2.38], "H4–Ni(s)": [1.52]}, "own_bonds_Å": {"I1–Si2": 2.5, "Si2–H3": 1.49, "Si2–I5": 2.47}, "bader_charge_e": 0.09, "bader_charges_e": {"Si2": 1.65, "H3": -0.58, "H4": -0.2, "I5": -0.41}, "work_function_eV": {"the_layer_alone": 5.61, "with_it": 5.56}, "wavenumbers_cm-1": "370i 36 45 47 62 70 103 224 320 358 485 656 757 1752 2141", "to_the_nearest_spectators_Å": ["Si2–O(l) 3.10", "I5–O(l) 3.34", "I1–O(l) 3.44"], "structure_Å": "I1 0.00 0.00 2.96; Si2 0.99 2.19 2.26; H3 0.03 3.24 2.71; H4 2.31 1.74 0.85; I5 2.89 2.58 3.77; Ni(s) 1.23 2.21 -0.11; O(l) -2.10 2.42 1.99; O(l) 4.70 2.28 0.98; O(l) 3.32 -0.67 2.34"}}, "notes": ["SiH2I2* is bound differently on the clean face (I to 1 Si), so the two faces' values are of unlike states.", "The clean face's top is no saddle.", "Where a top lies below the reactants or the products, the barrier is only the rise to the higher of those.", "In RPBE the reactant lies above the free molecule at this structure, so barriers and rates from that state mean little there."], "doubts": ["Some of these results are doubtful; see the notes after them."], "notes_on_the_results": {"doubts": ["SiH2I2*, with the layer, moves an atom of the slab by about 0.91 Å, so it doesn't simply lie on the face as that was cut.", "On PET-MAD 38 of 112 starts of SiH2I2* broke up, so it may split where it reaches the slab, as most of those starts put it in a ready hole in the layer. Its state is only the lowest that stayed whole.", "In rev-vdW-DF2 1 of 3 starts of SiH2I2* on the clean face didn't stay as they were. The lowest of those became SiH2I* + I*, 1.44 eV below the given state, which may be short-lived.", "H*, with the layer, moves an atom of the slab by about 0.84 Å, so it doesn't simply lie on the face as that was cut.", "In rev-vdW-DF2 1 of 5 starts of SiHI2* on the clean face didn't stay as they were. The lowest of those became SiI2* + H*, 0.13 eV below the given state, which may be short-lived.", "The top, with the layer, moves an atom of the slab by about 0.83 Å, so it doesn't simply lie on the face as that was cut.", "In rev-vdW-DF2 the minimum just after the top is shallow, and lies about 1.46 eV above the products' own states. The way on from there wasn't followed, so the barrier may be too low."]}, "run_times": ["a search for a fragment's layers with the learned potential PET-MAD (132 atoms): 4,384 s on 16 vCPUs (AMD EPYC).", "anneals by molecular dynamics, and relaxations with a learned potential, and not DFT (110 atoms): 133 s on one shared H100.", "relaxations with a learned potential, and not DFT (110 atoms): 2 s on one shared H100.", "rev-vdW-DF2 relaxation of a slab in our DFT code, 5 runs (110 atoms): 96 to 243 s each on 16 vCPUs (AMD EPYC).", "rev-vdW-DF2 single point on a slab in our DFT code, with a search for lower electronic states, 4 runs (110 to 115 atoms): 45 to 564 s each on 16 vCPUs (AMD EPYC, Intel Xeon).", "a search for a fragment's poses with the learned potential PET-MAD (95 atoms): 556 s on 16 vCPUs (AMD EPYC).", "a search for a step's saddles with the learned potential PET-MAD, 2 runs (95 to 115 atoms): 968 to 2,436 s each on 16 vCPUs (AMD EPYC, Intel Xeon).", "a search for a fragment's poses among spectators with the learned potential PET-MAD (115 atoms): 895 s on 16 vCPUs (Intel Xeon).", "rev-vdW-DF2 search for a saddle and its ends in our DFT code, with the learned potential PET-MAD choosing the steps (115 atoms): 1,375 s on 16 vCPUs (AMD EPYC).", "r²SCAN+rVV10 single point on a slab in our DFT code, with a search for lower electronic states, 2 runs (110 to 115 atoms): 189 to 196 s each on 16 vCPUs (AMD EPYC).", "optB88-vdW single point on a slab in our DFT code, with a search for lower electronic states, 2 runs (110 to 115 atoms): 80 to 102 s each on 16 vCPUs (AMD EPYC).", "RPBE single point on a slab in our DFT code, with a search for lower electronic states, 2 runs (110 to 115 atoms): 78 to 96 s each on 16 vCPUs (AMD EPYC, Intel Xeon).", "rev-vdW-DF2 force constants of an adsorbate by finite differences in our DFT code (115 atoms): 1,133 s on 16 vCPUs (Intel Xeon)."]}